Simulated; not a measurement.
{"formula": "SrAgSb", "space_group": "P6_3/mmc", "property": "relaxed structure and formation energy", "method": {"name": "r²SCAN+rVV10", "program": "dft"}, "notes": ["A learned potential took the relaxation's first steps, and DFT finished it. No distortion of lower symmetry was looked for, except any that an order of spins or orbitals brings, so the crystal may be unstable against one.", "The hull is built from a list of measured and predicted phases of these elements, in the same method. Most of those were relaxed by a learned potential and then loosely by DFT, which in a few left the potential's cell as it was.", "In our tests the cohesive energies of 22 transition metals missed by 0.4 eV per atom on average, and a compound carries its elements' errors in proportion.", "The formation energy is relative to fcc Sr (ferromagnetic in r²SCAN+rVV10, unlike the real metal; the moments lower that metal by about 8 meV per Sr atom), fcc Ag and rhombohedral Sb.", "With spin–orbit coupling a gap in r²SCAN+rVV10 is usually too narrow, so it needn't be nearer the real one than the gap without."], "caution": "Some of these results are doubtful; see the notes after them.", "structure": {"cell": {"a": 4.762, "c": 8.562}, "sites": [["Sr", "2a", 0, 0, 0], ["Ag", "2c", "1/3", "2/3", 0.25], ["Sb", "2d", "1/3", "2/3", 0.75]], "relaxed_in": "r²SCAN+rVV10", "before_relaxation": {"source": "a calculated one from the Open Quantum Materials Database", "space_group": "P6_3mc", "cell": {"a": 4.795, "c": 8.663}, "sites": [["Sr", "2a", 0, 0, 0], ["Ag", "2b", "1/3", "2/3", 0.2383], ["Sb", "2b", "1/3", "2/3", 0.7582]]}}, "values": {"formation_energy_eV_per_atom": -0.87, "energy_above_hull_meV_per_atom": 0, "cohesive_energy_eV_per_atom": 3.51, "band_gap_eV": 0.2, "gap_is_direct": false, "least_direct_gap_eV": 0.7, "density_g_per_cm3": 6.27, "volume_Å3_per_atom": 28.02, "magnetic_order": "none", "formation_energy_with_spin_orbit_eV_per_atom": -0.87, "band_gap_with_spin_orbit_eV": 0.0, "states_at_fermi_level_with_spin_orbit_per_eV_per_atom": 0.004, "dimensions_of_bonding": 3, "is_polar": false, "nearest_neighbours_Å": {"Ag–Sb": 2.75, "Sr–Ag": 3.48}, "neighbours": {"Sr": "6 Ag at 3.48 Å and 6 Sb at 3.48 Å", "Ag": "3 Sb at 2.75 Å and 6 Sr at 3.48 Å", "Sb": "3 Ag at 2.75 Å and 6 Sr at 3.48 Å"}, "lowest_mixture_of_other_formulas": [{"formula": "SrSb", "space_group": "P-62m", "share_of_atoms": 0.667, "formation_energy_eV_per_atom": -1.161, "structure_is_by_analogy": true}, {"formula": "Ag", "share_of_atoms": 0.333}], "energy_above_that_mixture_meV_per_atom": -96}, "measured": ["Measured: volume 27.93 Å³/atom (diffraction)."], "notes_on_the_results": {"notes": ["The values with spin–orbit coupling rest on a further run, with no atom moved. All the others leave it out. The states at the Fermi level that it has with the coupling are averaged over about 0.1 eV, and the mesh of k-points doesn't resolve so few.", "With a gap as narrow as this crystal's, r²SCAN+rVV10 can put the wrong valley lowest, as it does in Ge.", "The crystal's relaxation began in space group P6_3mc with 6 atoms in the primitive cell, and ended within 0.03 Å of the higher symmetry of space group P6_3/mmc.", "Learned potentials relaxed some other structures of this formula and put them higher, and DFT didn't calculate them, so one may still be lower.", "No moments survive from a start with parallel spins.", "The band gap is indirect, from Γ to M. The least direct gap lies at Γ.", "With spin–orbit coupling any gap is at most 0.04 eV.", "In r²SCAN+rVV10, a gap as narrow as this crystal's is often half the real one, or less."], "on_the_method": {"known_error": "On compounds with a large volume per atom in our tests, it missed measured formation enthalpies by 0.06 eV per atom and volumes by 1.7% on average. Its competing phases and elements may have used any of our builds. Put on one zero, their energies agreed within 0.13 meV per atom in nine of ten, but about one magnetic run in fifty ended in another state."}}, "run_times": {"relaxation_and_ground_state": ["The learned potential PET-MAD, first guess at the structure, which DFT may not use (6 atoms): 16 s on 4 vCPUs (AMD EPYC).", "r²SCAN+rVV10 single point, 5 runs (6 atoms): from 5 s (81 k-points, light settings) to 12 s (384 k-points) on 4 vCPUs (AMD EPYC), summing to 41 s.", "r²SCAN+rVV10 relaxation, 2 runs (6 atoms): 18 s (144 k-points, 6 steps) and 18 s (320 k-points, 5 steps) on 4 vCPUs (AMD EPYC).", "r²SCAN+rVV10 single point with band energies, 2 runs (6 atoms, 196 k-points): 12 s (bands at 18 k-points) and 15 s (bands at 88 k-points) on 4 vCPUs (AMD EPYC).", "r²SCAN+rVV10+SOC single point with band energies (6 atoms, 81 k-points, bands at 10 k-points): 18 s on 4 vCPUs (AMD EPYC).", "r²SCAN+rVV10+SOC single point with density of states (6 atoms, 144 k-points, 1,152-point k-mesh for the density of states): 44 s on 16 vCPUs (AMD EPYC).", "Together these used 21 vCPU-minutes."]}}